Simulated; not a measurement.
{"formula": "AlTe", "space_group": "R3m", "property": "piezoelectric response", "method": {"name": "r²SCAN+rVV10, from the Berry phases and stresses of strained cells, the Born charges and the vibrations at Γ, at 0 K, with the response to a field in r²SCAN", "program": "dft", "known_error": "In our tests of r²SCAN on three crystals like wurtzite, d₃₃ was 2 to 20% from the measured one, and a soft crystal's coefficients, or those whose electrons' and atoms' parts largely cancel, can be much further off."}, "notes": ["The coefficients are the independent ones of one domain, in Voigt's notation, with x along a and y in the plane of a and b. e is for a held strain, and d for a free crystal. Both change sign in the inverted crystal.", "The values leave out spin–orbit coupling.", "The remaining notes are on the crystal's structure and ground state.", "Without spin–orbit coupling, a narrow gap in r²SCAN+rVV10 of a compound of Sb, Te, Hg or Tl can be too wide as well as too narrow."], "caution": "Some of these results are doubtful; see the notes after them.", "structure": {"cell": {"a": 4.082, "c": 26.024}, "sites": [["Al", "3a", 0, 0, 0], ["Al", "3a", 0, 0, 0.0985], ["Te", "3a", 0, 0, 0.2847], ["Te", "3a", 0, 0, 0.4805]], "relaxed_in": "r²SCAN+rVV10", "starting_structure": "a calculated one from the Alexandria database"}, "values": {"largest_longitudinal_e_C_per_m2": 0.1, "largest_longitudinal_d_pC_per_N": 1.8, "largest_shear_d_pC_per_N": 3.6, "size_of_hydrostatic_d_pC_per_N": 0.8, "largest_longitudinal_g_mV_m_per_N": 21.7, "largest_thickness_coupling_k2_percent": 0.2, "largest_shear_thickness_coupling_k2_percent": 0.4, "largest_clamped_film_e31f_C_per_m2": 0.12, "largest_harvesting_figure_GPa": 0.17, "e_C_per_m2": {"e15": 0.02, "e22": -0.1, "e31": 0.0, "e33": 0.02}, "d_pC_per_N": {"d15": 1.2, "d22": -1.7, "d31": 0.0, "d33": 0.9}, "elastic_constants_GPa": {"C11": 77.7, "C12": 20.7, "C13": 8.9, "C33": 27.7, "C44": 8.4, "C14": 2.1}}, "ground_state": {"method": "r²SCAN+rVV10", "program": "dft", "energy_above_hull_meV_per_atom": 2, "magnetic_order": "none"}, "notes_on_the_results": {"notes": ["The longitudinal e is largest in size along (x, y, z) = (0.00, −0.99, 0.13), at +0.10 C/m². Of that, +0.46 comes from the electrons with the atoms held, and −0.36 from the atoms' shifts, to which the vibration at 261 cm⁻¹ (83% Al and 17% Te, by kinetic energy) gives −0.33.", "A plate's most nearly longitudinal thickness vibration has a coupling k² of up to 0.2%, with the plate's normal along (x, y, z) = (0.00, −0.97, 0.25). Along it, the static permittivity with the cell held is 9.5, and the stiffness against stretching is 73 GPa. A shear thickness vibration's k² is up to 0.4%, with the normal along a. Its motion is along (x, y, z) = (0.00, 0.99, 0.10), with an e of 0.10 C/m² in size and a stiffness at zero field of 28.7 GPa. The static permittivity along that normal is 9.8.", "In a film that its substrate holds in the plane, the transverse coefficient e₃₁,f, which is the charge on its faces for a stretch in the plane, is up to 0.12 C/m² in size, with the film's normal along (x, y, z) = (0.00, −1.00, 0.08). With that normal, e₃₁,f is −0.12 C/m² for a stretch along (x, y, z) = (1.00, 0.00, 0.00), against −0.01 for one across that. Of the −0.12, −0.60 comes from the electrons with the atoms held, and +0.48 from the atoms' shifts, which follow the vibration at 261 cm⁻¹ (83% Al and 17% Te, by kinetic energy). The harvesting figure e₃₁,f²/ε is up to 0.17 GPa, with the normal along (x, y, z) = (0.00, −0.99, 0.11), where the film's relative permittivity is 9.7.", "In size, the largest longitudinal d is 1.8 pC/N, along (x, y, z) = (0.00, −0.98, 0.22). The largest voltage coefficient g of a plate with electrodes on its faces, which is d over the free crystal's permittivity, both along its normal, is 21.7 mV m/N, along (x, y, z) = (0.00, −0.95, 0.31). The largest shear coefficient of any cut is 3.6 pC/N in size, with the field along a, and the shear in a plane that contains the field. The hydrostatic coefficient, which is the polarisation that an equal pressure on all sides gives, is 0.8 pC/N in size. For a field along the polar axis, in whichever sense gives the larger result, the least of the three principal strain coefficients is 0.0 pC/N. That is no further from zero than its error of 0.8 pC/N, so its sign isn't settled.", "The electrons' and the atoms' parts largely cancel, so e and the figures that follow from it are rough."]}, "run_times": {"this_property": ["r²SCAN+rVV10 finite-difference Γ-point phonons with their ground state (4 atoms, 121 k-points): 18 s on 16 vCPUs (Intel Xeon).", "r²SCAN DFPT permittivity and Born charges with their ground state (4 atoms, 121 k-points, 512-point k-mesh for the density and further k-points of its own for the field's response): 50 s on 4 vCPUs (Intel Xeon).", "r²SCAN+rVV10 single point with Berry-phase polarisation, 5 runs (4 atoms, 6×6×6 k-mesh): 12 to 16 s each on 4 vCPUs (Intel Xeon), summing to 72 s.", "Together these used 13 vCPU-minutes."]}}